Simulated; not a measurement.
{"formula": "BaZrMoN4", "space_group": "P2_1/m", "property": "spin–orbit splittings at the band edges", "method": {"name": "r²SCAN with spin–orbit coupling", "program": "dft", "known_error": "In our tests on 11 semiconductors with no atom heavier than tellurium, r²SCAN's split-off energies were typically 5% under the measured ones (in Carrier and Wei, arXiv:cond-mat/0403409), while its gaps are usually too narrow, and its spin splittings have had only one test against measurement (Sakano et al., arXiv:1205.3005)."}, "notes": ["The bands, and so the gap, were made self-consistent with spin–orbit coupling, with no atom moved.", "The crystal has an inversion, which with time reversal keeps every level twofold, so no band's spins are split.", "Coordinates of k are in the reciprocal axes of the conventional cell.", "The remaining notes are on the crystal's structure and ground state.", "The gap in r²SCAN is typically 20 to 30% too narrow, by our tests."], "values": {"r²SCAN_gap_without_the_coupling_eV": 1.99, "r²SCAN_gap_with_the_coupling_eV": 1.99, "valence_top_at": "zone-boundary point k = (0.5, 0, 0)", "conduction_bottom_at": "zone-boundary point k = (0.5, 0, 0)", "valence_spin_splitting_meV": 0, "valence_spin_splitting_coefficient_α_eV_Å": 0, "conduction_spin_splitting_meV": 0, "conduction_spin_splitting_coefficient_α_eV_Å": 0}, "structure": {"cell": {"a": 5.767, "b": 5.866, "c": 7.367, "beta": 108.57}, "sites": [["Ba", "2e", 0.225, 0.25, 0.439], ["Zr", "2e", 0.321, 0.25, 0.9635], ["Mo", "2e", 0.7762, 0.25, 0.8472], ["N", "2e", -0.0002, 0.25, 0.0761], ["N", "2e", 0.9757, 0.25, 0.6942], ["N", "4f", 0.4559, 0.5125, 0.1773]], "relaxed_in": "r²SCAN", "starting_structure": "a calculated one from the Alexandria database"}, "ground_state": {"method": "r²SCAN", "program": "dft", "energy_above_hull_meV_per_atom": 63, "magnetic_order": "none"}, "notes_on_the_results": {"notes": ["Without the coupling, neither edge is a threefold level that lies clear of the other bands, so no split-off energy is given."]}, "run_times": {"this_property": ["r²SCAN+SOC single point with band energies (14 atoms, 40 k-points, with a search for the band edges over many further k-points): 16 s on 16 vCPUs (AMD EPYC)."]}}